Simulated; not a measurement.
{"material": "amorphous SiO₂/largely crystalline HfO₂ with an oxide layer of 75% Ti and 25% Lu", "family": "dipole layers between amorphous silica and largely crystalline hafnia", "design": {"dopant": "Ti", "codopant": "Lu", "share": 25}, "added_cations_1e14_per_cm2": {"Lu": 1.81, "Ti": 5.44}, "method": "Learned potentials made this structure. NEP89 quenched the two films, and PET-MAD relaxed them, and then, with every mass set to 25 u, melted the middle of the stack at 5000 K, held it at 3200 K for 4.5 ps, cooled it to 1400 K in 9 ps and then to 100 K, and relaxed it. r²SCAN at 500 eV (PAW, Γ point, dipole correction) then relaxed it for up to 12 steps, towards 0.12 eV/Å. Atoms tagged 0 stayed where the potentials put them, and those tagged 2 moved as one body. The undoped stacks' and crystalline oxides' values were calculated beforehand in the DFT code, with the same PAW files. A threshold shift is the vacuum step of a blank, which is the same stack with a layer of HfO₂, less this stack's.", "check_against_measurements": "This method missed its check: for six elements, differences between mean shifts were 0.32 V off, where 0.25 was allowed and predicting no change gives 0.44. That supports a large change's direction, and not its size. The other quantities are unchecked. No measured shift was compared for Lu. Measured with Ti alone, in other stacks: about +0.25 V for 1 nm of its oxide (Maeng et al., Applied Physics Letters 96, 082905, 2010).", "limits": "There is no silicon channel, gate metal or fixed charge, and the layer was put at the interface by hand. The potentials have no explicit long-range electrostatics. PET-MAD's energies favour large dipoles more than r²SCAN's do, so it probably exaggerates differences between layers. The slab's free faces can set its gap. The melt's height is fixed by an assumed volume for each oxide, which the added thickness mostly repeats.", "note": "This is one small glass. Its step scatters from glass to glass by 0.6 to 1.2 V, depending on the layer, so only the mean of many is a prediction. A state's shares are as the DFT code divides it among the atoms, and another division would give other shares.", "zero_of_the_shifts": "The blank only adds HfO₂ to HfO₂, which should shift nothing, yet its vacuum step lies 0.26 ± 0.05 V from that of the stack with no layer, for an unknown cause. So the zero of these shifts is unsure by about that much, and those from the blank were mostly more negative than the measured ones. This layer's mean shift is negative from the blank and positive from the stack with no layer, so the calculation doesn't show which way it moves a threshold.", "threshold_shift_of_all_cells_V": {"mean": -0.099, "standard_error": 0.064, "cells": 126, "mean_from_the_stack_with_no_layer": 0.167}, "r2SCAN": {"vacuum_step_hafnia_less_silica_eV": 0.304, "slab_gap_eV": 2.911, "highest_filled_state_shares": {"Si": 0.0, "O": 0.95, "Hf": 0.05, "Lu": 0.0, "Ti": 0.0}, "lowest_empty_state_shares": {"Si": 0.01, "O": 0.21, "Hf": 0.03, "Lu": 0.0, "Ti": 0.75}, "threshold_shift_V": -0.7, "largest_force_left_eV_per_angstrom": 0.088, "dopants": {"Lu": {"effective_coordination_number": 4.97, "oxygen_bond_angstrom": 2.201, "share_of_its_oxygens_on_Si": 0.64, "share_of_its_oxygens_on_Hf": 0.64}, "Ti": {"effective_coordination_number": 4.41, "oxygen_bond_angstrom": 1.876, "share_of_its_oxygens_on_Si": 0.08, "share_of_its_oxygens_on_Hf": 0.83}}, "Si_O_Si_bridges": 41, "oxygens_on_one_Si": 14, "O_O_bonds": 0}, "structure_from_the_learned_potentials": {"cell_angstrom": [10.5, 10.5, 30.0], "elements": "Si O O Si Si Si Si O O Si Si O Si O O O O O O Si O O Si O O O O Si O Si O Si O O O O O O Si O O O Si O Si O Si Si O Si O Si Si O O Si O O O O O O O Si O Si O O O O O O O O O O Hf O O O O O O Hf Hf O Hf Hf Hf Hf O Hf O O Hf Hf Hf O O O O O O Hf Hf O O O O O O O Hf O O Hf O O O O O Hf O Hf O O O O O O O Hf O Hf O Hf Hf O O O Hf O Hf Hf O O O Lu O O O O O Ti O Ti Lu Ti O O Ti O O Ti O Ti O", "tags": "11100111110010101000110110011010100010101011100001110010100110110111010111121121121111111211121121112122112111212211122121112212122112112111221111111111111111111111111", "positions_angstrom": [[9.28, 5.69, 16.907], [4.472, 4.774, 10.563], [6.007, 0.378, 11.931], [3.596, 3.694, 6.625], [5.059, 10.08, 8.444], [8.21, 5.181, 11.804], [9.601, 0.73, 13.525], [4.023, 1.597, 13.151], [9.47, 8.882, 15.503], [0.386, 6.94, 11.605], [6.963, 6.134, 8.212], [6.933, 4.547, 8.502], [9.613, 9.441, 10.939], [4.485, 0.013, 5.234], [5.654, 3.845, 12.774], [4.47, 0.942, 7.748], [4.242, 7.05, 15.618], [0.477, 1.61, 7.891], [4.698, 9.013, 7.297], [1.615, 8.083, 7.083], [1.739, 1.306, 12.416], [10.202, 5.704, 9.326], [4.222, 6.594, 6.577], [0.141, 3.865, 11.375], [8.02, 3.988, 10.696], [10.227, 4.294, 7.234], [6.672, 10.283, 8.611], [4.92, 9.816, 11.471], [2.609, 1.659, 15.421], [5.058, 1.201, 6.231], [8.672, 4.413, 13.144], [3.952, 9.093, 5.833], [9.889, 10.454, 9.713], [4.401, 7.62, 5.297], [2.312, 8.982, 5.874], [0.42, 6.954, 7.011], [0.819, 7.008, 13.171], [8.428, 6.353, 7.509], [4.4, 3.375, 9.7], [5.656, 6.439, 7.32], [0.328, 8.355, 10.878], [4.059, 3.789, 8.172], [2.992, 2.251, 12.078], [3.423, 2.325, 10.501], [7.266, 3.295, 9.429], [4.502, 2.638, 5.78], [7.608, 0.792, 7.712], [0.862, 3.185, 7.709], [8.03, 2.126, 8.583], [6.973, 7.617, 10.96], [9.693, 10.054, 12.426], [0.724, 4.772, 10.195], [9.959, 5.845, 7.75], [2.048, 3.235, 6.608], [8.193, 8.662, 10.909], [10.395, 0.1, 8.145], [6.786, 7.128, 9.449], [1.39, 3.783, 9.135], [3.802, 5.15, 5.976], [4.418, 9.863, 9.912], [3.728, 9.52, 12.593], [8.996, 0.065, 7.283], [4.142, 9.697, 15.375], [4.445, 4.71, 12.199], [0.916, 9.347, 7.884], [10.077, 3.597, 12.88], [5.848, 2.646, 9.839], [5.639, 8.306, 11.577], [6.688, 1.162, 6.396], [1.535, 5.961, 10.972], [2.917, 7.122, 7.492], [6.979, 6.225, 11.835], [6.306, 4.706, 19.374], [1.282, 3.786, 20.2], [7.035, 9.547, 16.282], [6.854, 0.167, 24.766], [2.798, 8.194, 16.555], [4.404, 1.713, 17.731], [8.784, 5.944, 23.126], [9.879, 2.028, 16.61], [3.061, 6.432, 17.711], [10.048, 3.903, 22.384], [8.18, 0.777, 14.364], [2.499, 0.212, 14.0], [8.129, 3.819, 19.146], [6.944, 7.906, 14.127], [2.039, 10.161, 19.16], [5.082, 9.001, 19.754], [0.188, 2.313, 21.205], [5.381, 5.744, 23.635], [0.402, 9.423, 20.078], [5.738, 2.13, 21.864], [1.224, 8.549, 17.841], [3.694, 9.335, 23.594], [5.369, 0.136, 16.773], [10.413, 5.785, 21.639], [7.72, 7.522, 22.42], [3.861, 7.339, 21.292], [1.713, 8.96, 14.92], [4.914, 4.244, 17.174], [6.766, 4.745, 24.609], [5.286, 7.232, 18.68], [0.486, 7.445, 22.89], [5.614, 9.786, 23.575], [1.81, 5.096, 18.588], [6.432, 8.064, 20.854], [7.528, 2.61, 22.676], [9.234, 7.654, 20.918], [6.193, 10.282, 18.822], [6.479, 5.828, 21.964], [2.106, 2.407, 22.51], [7.473, 1.423, 17.376], [2.858, 0.479, 22.338], [6.179, 7.814, 23.746], [9.312, 6.363, 15.38], [10.12, 7.916, 18.968], [3.746, 4.792, 19.804], [6.499, 0.199, 21.958], [4.74, 4.031, 22.612], [2.262, 3.411, 17.374], [3.627, 6.475, 24.138], [2.919, 3.933, 21.622], [0.807, 6.503, 19.764], [8.915, 0.271, 16.256], [8.662, 9.201, 23.037], [10.006, 0.735, 22.481], [3.625, 10.04, 20.644], [9.018, 2.331, 24.715], [8.315, 4.462, 17.288], [1.954, 5.57, 22.103], [4.574, 1.221, 23.162], [5.294, 6.158, 20.406], [6.613, 6.536, 16.425], [8.296, 0.86, 23.596], [6.605, 2.289, 19.842], [10.307, 9.188, 21.979], [8.42, 3.986, 23.811], [1.434, 0.789, 17.724], [1.612, 1.014, 20.577], [4.109, 2.353, 20.649], [2.577, 7.602, 22.893], [1.572, 9.534, 22.642], [4.917, 3.182, 18.996], [2.229, 5.292, 14.048], [0.244, 5.228, 17.396], [0.675, 4.031, 13.971], [8.845, 7.078, 17.698], [4.879, 7.97, 13.791], [9.56, 2.103, 12.722], [5.4, 1.769, 15.427], [9.165, 2.044, 19.791], [2.958, 3.884, 12.453], [0.3, 0.604, 14.61], [1.155, 2.101, 16.598], [3.485, 4.248, 15.045], [0.269, 7.655, 14.847], [6.174, 1.876, 13.38], [4.0, 2.875, 16.092], [1.549, 6.567, 15.54], [3.796, 9.42, 17.992], [7.846, 0.75, 18.962], [9.423, 6.26, 11.591], [3.952, 6.085, 12.964], [5.01, 6.134, 17.083], [9.074, 5.022, 20.212], [7.719, 7.846, 15.675], [8.987, 9.995, 18.278]]}, "structure_after_r2SCAN": {"cell_angstrom": [10.5, 10.5, 30.0], "elements": "Si O O Si Si Si Si O O Si Si O Si O O O O O O Si O O Si O O O O Si O Si O Si O O O O O O Si O O O Si O Si O Si Si O Si O Si Si O O Si O O O O O O O Si O Si O O O O O O O O O O Hf O O O O O O Hf Hf O Hf Hf Hf Hf O Hf O O Hf Hf Hf O O O O O O Hf Hf O O O O O O O Hf O O Hf O O O O O Hf O Hf O O O O O O O Hf O Hf O Hf Hf O O O Hf O Hf Hf O O O Lu O O O O O Ti O Ti Lu Ti O O Ti O O Ti O Ti O", "tags": "11100111110010101000110110011010100010101011100001110010100110110111010111121121121111111211121121112122112111212211122121112212122112112111221111111111111111111111111", "positions_angstrom": [[9.544, 5.652, 17.078], [4.523, 4.755, 10.575], [6.07, 0.323, 11.934], [3.596, 3.694, 6.625], [5.059, 10.08, 8.444], [8.323, 5.152, 11.816], [9.693, 0.672, 13.517], [4.104, 1.549, 13.196], [9.646, 8.753, 15.539], [0.495, 6.94, 11.674], [6.963, 6.134, 8.212], [6.933, 4.547, 8.502], [9.656, 9.404, 10.918], [4.485, 0.013, 5.234], [5.764, 3.772, 12.748], [4.47, 0.942, 7.748], [4.526, 6.838, 15.692], [0.477, 1.61, 7.891], [4.698, 9.013, 7.297], [1.615, 8.083, 7.083], [1.844, 1.229, 12.414], [10.21, 5.705, 9.328], [4.222, 6.594, 6.577], [0.22, 3.865, 11.398], [8.102, 3.976, 10.682], [10.227, 4.294, 7.234], [6.672, 10.283, 8.611], [4.982, 9.748, 11.497], [2.767, 1.446, 15.548], [5.058, 1.201, 6.231], [8.769, 4.389, 13.16], [3.952, 9.093, 5.833], [9.917, 10.429, 9.703], [4.401, 7.62, 5.297], [2.312, 8.982, 5.874], [0.42, 6.954, 7.011], [0.954, 7.006, 13.23], [8.428, 6.353, 7.509], [4.428, 3.368, 9.698], [5.656, 6.439, 7.32], [0.413, 8.366, 10.954], [4.059, 3.789, 8.172], [3.084, 2.19, 12.096], [3.475, 2.304, 10.508], [7.294, 3.304, 9.434], [4.502, 2.638, 5.78], [7.608, 0.792, 7.712], [0.862, 3.185, 7.709], [8.03, 2.126, 8.583], [7.038, 7.565, 10.953], [9.59, 10.082, 12.354], [0.75, 4.787, 10.201], [9.959, 5.845, 7.75], [2.048, 3.235, 6.608], [8.275, 8.571, 10.82], [10.395, 0.1, 8.145], [6.75, 7.108, 9.452], [1.39, 3.783, 9.135], [3.802, 5.15, 5.976], [4.467, 9.814, 9.933], [3.826, 9.444, 12.648], [8.996, 0.065, 7.283], [4.41, 9.477, 15.444], [4.547, 4.648, 12.208], [0.916, 9.347, 7.884], [10.196, 3.599, 12.922], [5.878, 2.644, 9.828], [5.741, 8.263, 11.629], [6.688, 1.162, 6.396], [1.596, 5.971, 10.946], [2.917, 7.122, 7.492], [7.084, 6.184, 11.828], [6.661, 4.464, 19.379], [1.647, 3.422, 20.312], [7.235, 9.367, 16.371], [7.197, -0.206, 24.89], [3.077, 7.978, 16.631], [4.617, 1.525, 17.801], [9.127, 5.57, 23.25], [10.194, 1.786, 16.635], [3.376, 6.186, 17.796], [10.391, 3.53, 22.509], [8.316, 0.712, 14.421], [2.569, 0.13, 14.016], [8.499, 3.595, 19.243], [7.133, 7.755, 14.22], [2.319, 9.786, 19.303], [5.46, 8.735, 19.835], [0.523, 1.956, 21.322], [5.725, 5.37, 23.76], [0.624, 9.038, 20.136], [6.074, 1.79, 22.0], [1.549, 8.257, 17.968], [4.038, 8.962, 23.718], [5.562, -0.076, 16.867], [10.775, 5.43, 21.83], [8.064, 7.148, 22.544], [4.22, 6.94, 21.45], [1.939, 8.853, 15.074], [5.155, 4.002, 17.262], [7.11, 4.372, 24.734], [5.595, 6.978, 18.762], [0.83, 7.071, 23.014], [5.957, 9.413, 23.7], [2.192, 4.891, 18.796], [6.772, 7.734, 20.945], [7.871, 2.237, 22.8], [9.579, 7.26, 21.063], [6.482, 10.087, 18.911], [6.812, 5.47, 22.062], [2.449, 2.033, 22.635], [7.689, 1.308, 17.449], [3.202, 0.105, 22.462], [6.523, 7.441, 23.87], [9.595, 6.252, 15.54], [10.531, 7.373, 19.124], [4.096, 4.487, 19.911], [6.843, -0.174, 22.082], [5.083, 3.657, 22.736], [2.407, 3.299, 17.469], [3.971, 6.102, 24.262], [3.261, 3.564, 21.746], [1.348, 6.229, 20.096], [9.089, 0.141, 16.298], [9.006, 8.828, 23.161], [10.35, 0.362, 22.605], [3.935, 9.638, 20.752], [9.362, 1.957, 24.839], [8.814, 4.264, 17.403], [2.298, 5.196, 22.227], [4.918, 0.848, 23.286], [5.664, 5.884, 20.498], [6.904, 6.282, 16.486], [8.64, 0.486, 23.72], [6.953, 2.075, 20.001], [10.648, 8.828, 22.088], [8.764, 3.613, 23.935], [1.767, 0.552, 17.963], [1.909, 0.605, 20.741], [4.463, 2.018, 20.738], [2.921, 7.229, 23.018], [1.916, 9.16, 22.766], [5.275, 2.902, 19.11], [2.439, 5.162, 14.158], [0.523, 5.56, 17.785], [0.809, 4.036, 13.99], [8.99, 6.996, 17.864], [5.069, 7.885, 13.881], [9.709, 2.098, 12.819], [5.562, 1.586, 15.473], [9.502, 1.82, 19.881], [3.071, 3.82, 12.486], [0.452, 0.363, 14.477], [1.45, 1.854, 16.843], [3.652, 4.041, 15.12], [0.499, 7.588, 14.95], [6.259, 1.797, 13.41], [4.23, 2.69, 16.178], [1.808, 6.442, 15.604], [4.118, 9.177, 18.07], [8.13, 0.572, 19.019], [9.539, 6.241, 11.645], [4.092, 5.998, 13.031], [5.289, 5.897, 17.16], [9.503, 4.79, 20.255], [7.92, 7.677, 15.768], [9.268, 9.949, 18.256]]}, "run_times": ["melt and quench of 2 cells with the learned potential PET-MAD, 64 runs (167 atoms): 2,076 to 5,847 s each on 4 vCPUs (AMD EPYC, Intel Xeon).", "r²SCAN relaxation, 128 runs (167 atoms): 122 to 1,165 s each on 16 vCPUs (AMD EPYC, Intel Xeon).", "HSE06 single point, 4 runs (167 atoms): 754 to 1,381 s each on 16 vCPUs (Intel Xeon)."]}